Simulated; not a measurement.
{"formula": "SrPdNpS3", "space_group": "P2_1/m", "property": "electric field gradients and quadrupole couplings", "method": {"name": "r²SCAN", "program": "dft", "known_error": "In our tests on 74 crystals, none a known magnet or with a U, 83 quadrupole couplings lay typically 10% from the measured ones, but small ones can be far off, and in four salts with nearly degenerate d orbitals Fe's Mössbauer splittings were mostly 1.6 to 3 times too large."}, "notes": ["Spin–orbit coupling is left out, which can move the gradients at and beside Np. In our tests it moved some heavy elements' by next to nothing, and Bi's in Bi₂Se₃ by over half.", "The gradients are those of the magnetic state, whose order, uneven filling of the orbitals or slight distortion can give a site a gradient or an asymmetry that the structure's symmetry forbids. An NQR line leaves out the hyperfine field of that order, which would split it.", "The remaining notes are on the crystal's structure and ground state.", "A partly filled 5f shell has several states in r²SCAN, and a calculation can end in one that is up to 0.1 eV per atom above the lowest, with another gap and another ranking of the magnetic orders. In our tests, r²SCAN's volumes for metals with moments on uranium, plutonium or americium ran from 6% too small to 15% too large.", "The ground state's moments on neptunium are the spins alone, without the orbital moments that spin–orbit coupling brings. The real moments on neptunium, and their order, may be quite different, and in many such metals they vanish.", "DFT can miss strong correlation in the 5f bands of neptunium, so the real states at the Fermi level may be quite different.", "r²SCAN can give a metal moments that are too large, or that the real one lacks, and can choose the wrong order."], "caution": "Some of these results are doubtful; see the notes after them.", "values": {"sites": null}, "structure": {"cell": {"a": 8.273, "b": 4.003, "c": 8.928, "beta": 106.84}, "sites": [["Sr", "2e", 0.2023, 0.25, 0.2287], ["Pd", "2e", 0.1088, 0.25, 0.5415], ["Np", "2e", 0.6892, 0.25, 0.1767], ["S", "2e", 0.0944, 0.25, 0.8596], ["S", "2e", 0.5599, 0.25, 0.8504], ["S", "2e", 0.7448, 0.25, 0.4865]], "relaxed_in": "r²SCAN", "starting_structure": "a calculated one from the Alexandria database"}, "ground_state": {"method": "r²SCAN", "program": "dft", "energy_above_hull_meV_per_atom": 68, "magnetic_order": "ferromagnetic", "kind_of_order_is_decided_in_this_method": false}, "notes_on_the_results": {"notes": ["The gradients are for atoms at rest. Vzz is the tensor's principal value of largest size, in 10²¹ V/m², and η its asymmetry. C_Q is the size of eQVzz/h, for ³³S, which has spin 3/2 and Q = −69.4 mb (Stone, IAEA, INDC(NDS)-0833, 2021). A site's number counts its element's sites in the structure's order. None is given as a value, since a gradient at S didn't settle.", "At S1, Vzz = +1.66 towards a neighbouring Pd and η = 0.16, so ³³S has C_Q = 2.79 MHz and its NQR line at 1.40 MHz. A coarser mesh of k-points changes it by 20%.", "The gradient at S2 didn't settle, since its Vzz of about −1.42 changes by 0.98 on a coarser mesh of k-points.", "At S3, Vzz = −7.92 towards a neighbouring Np and η = 0.89, so ³³S has C_Q = 13.3 MHz and its NQR line at 7.48 MHz. A coarser mesh of k-points changes it by 6%.", "By Löwdin's projections, S1's p orbital along the axis of Vzz holds 1.56 electrons, and the two across it 1.56 each on average; S3's p orbital along the axis of Vzz holds 1.58 electrons, and the two across it 1.50 each on average. These counts move charge from anions to cations, so they compare only between sites with like neighbours, and to about 0.03 electron. In our tests an imbalance of under 0.2 electron followed the gradient poorly.", "Vzz at other sites: Sr −2.70, Pd −7.92, Np −11.5. Vzz at Pd is unsure, since it's what is left of large parts that cancel, on which our codes have disagreed. Vzz at Np is unsure, since the f shell may be partly filled, and this calculation can't be relied on for which of its orbitals are filled.", "At another element's site that isn't called unsure, a coarser mesh of k-points may change the gradient by up to a quarter, or by 0.04 × 10²¹ V/m² where it is small.", "The remaining notes are on the crystal's structure and ground state.", "The magnetic order is undecided, since the states that were compared may fill their orbitals differently.", "Spin–orbit coupling takes the ground state's density of states at the Fermi level from 0.34 to 0.18 per eV per atom."]}, "run_times": {"this_property": ["r²SCAN single point with electric field gradients, 2 runs (12 atoms, spin-polarised): 10 min (336 k-points) and 10 min (672 k-points) on 16 vCPUs (Intel Xeon).", "r²SCAN single point (12 atoms, 336 k-points, spin-polarised): 7.5 min on 16 vCPUs (Intel Xeon).", "Together these used 7.6 vCPU-hours."]}}